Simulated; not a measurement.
{"step": "RhO(CH2CHCHCH2)* → RhO* + CH2CHCHCH2*", "face": "Rh(100)", "about": "Part of a network of reactions for the thermal atomic layer deposition of Rh on itself. The slab was cut from the crystal at rev-vdW-DF2's lattice (a = 3.811 Å), and is 7.6 Å thick, with its lowest 60% of atoms held. In rev-vdW-DF2 its surface energy is 14% above that of the lowest face that was tried, (111). In rev-vdW-DF2's tests of this slab with Cl, CO and an adatom, a finer k-mesh than the energies' moved an energy of adsorption by up to 0.01 eV (0.6%), a wider cell (where the site was the same) by 0.007 eV (0.4%), and more held layers by 0.02 eV (1.1%), where the percentages are of those energies' mean size.", "method": "Plane-wave PAW DFT in our DFT code. rev-vdW-DF2 made the structures and vibrations, from starts that learned potentials proposed, and r²SCAN+rVV10, optB88-vdW and RPBE are single points on those structures. optB88-vdW is close kin to rev-vdW-DF2, so their agreement shows little, and RPBE has no dispersion, so it binds large fragments too weakly. A star marks what is adsorbed. Each fragment is alone in its cell on a clean face, where a film that grows is crowded and rough. Energies are electronic, with no zero-point energy unless they say so. The slab is Rh80, with its lowest 48 atoms held, in a cell of 1.16 nm² by 22.5 Å, with a dipole correction. Its k-mesh is 2×2 shifted for structures and 3×3 for energies, which are extrapolated from a Gaussian smearing of 0.2 eV. Each energy had a search for lower electronic states. rev-vdW-DF2's also tested for a magnet, and the other methods have spin only where it found one. Wavenumbers are with the slab held still, so by the reduced mass the stretch of a bond to one of its atoms is too low, by up to about half where that atom is much the lighter. Reactants and products are each at their lowest found, and apart, from runs that aren't among those timed here. Atoms count as bonded within 1.22 times the sum of their covalent radii plus 0.1 Å, and hollows of different stacking aren't told apart.", "search": "The learned potential PET-MAD began 64 scans, and refined the lowest, which it also tried at 24 other places. Another learned potential climbed from 32 copies of the lowest tops. DFT tried 2 of the lowest paths, and a lower one may exist. Moves between sites and conformers are taken to be faster than the step. One calculator jumped between all these structures, which is the likely cause of any warning on its trajectory's energy.", "known_errors": ["Against 15 barriers of small molecules on Ru, Rh, Ir and NiAl, derived from measurements (three are those of functionals that match molecular beams, one of them RPBE), the mean absolute error was 0.41 eV (46% of the mean size) in rev-vdW-DF2, 0.50 (55%) in r²SCAN+rVV10, 0.35 (39%) in optB88-vdW and 0.16 (18%) in RPBE. On average rev-vdW-DF2 put the 7 from the gas 0.56 eV (77%) too low, the 5 splittings on the surface 0.29 eV (31%) too low and the 3 recombinations 0.28 eV (22%) too high. In rev-vdW-DF2, 29 differences between them of over 0.2 eV (0.87 on average) were 58% off, and 86% had the right sign. So rev-vdW-DF2 missed our pass mark (0.2 eV and 25%, with differences under 50% off and 85% right in sign). RPBE met it. Trends between faces are barely tested. No measured case had a halogen, a precursor or a large ligand, or was on Mo or a silicide.", "In all 26 whole reactions that were checked against tabulated enthalpies (of metal halides, carbonyls and RuO₄), all four methods put the way from the gaseous precursor to the film too far uphill, by a mean 1.6 to 1.9 eV a molecule (47% to 57% of the mean size). Their spread doesn't show this error, and how it's shared among the steps is unknown.", "A random 162 steps were searched again on PET-MAD alone, about three times as hard and from another seed. In rev-vdW-DF2 its top was over 0.1 eV lower (about 14% of a typical barrier) in 24, and that much higher in 11. Only 10 of the lower ones were converged saddles that lead to the products, and those were at most 0.5 eV lower.", "As a test of the program alone, VASP made r²SCAN+rVV10 single points on the same structures for 1099 steps of smaller fragments without spin. Its barriers differed from our DFT code's by a mean 0.004 eV (0.6% of their mean size), and by at most 0.03."], "outcome": "The top is a saddle that was converged on DFT's forces, with a negative curvature along its mode. DFT relaxations from its two sides gave the structures before and after it. Those could stop at 0.05 eV/Å, so either may be a shelf and no true minimum.", "top_above_the_reactants_eV": {"rev-vdW-DF2": 0.42, "r²SCAN+rVV10": 0.41, "optB88-vdW": 0.42, "RPBE": 0.52, "range": "0.11 eV, 25% of their mean size (0.01 eV without RPBE)"}, "reaction_energy_eV": {"rev-vdW-DF2": -0.02, "r²SCAN+rVV10": -0.03, "optB88-vdW": -0.05, "RPBE": -0.07, "range": "0.05 eV, of values near zero (0.03 eV without RPBE)", "signs": "too near zero to tell"}, "rates": {"about": "By transition-state theory, at kT/h over the highest in free energy of the top and the two sides, with no tunnelling, diffusion or count of equivalent paths. Where two fragments meet, a constant is per site, and is to be multiplied by both coverages. The adsorbate's atoms vibrate harmonically on a rigid slab, with imaginary modes and those under 50 cm⁻¹ raised to that, which understates the entropy of what is loosely bound.", "°C": [200, 300, 400], "forward": {"rev-vdW-DF2_zero_point_change_to_the_top_eV": -0.04, "rev-vdW-DF2_prefactor_over_the_top_at_300_°C_per_s": "4.4e+12", "log10_rate_constant_per_s": {"rev-vdW-DF2": [8.6, 9.3, 9.9], "r²SCAN+rVV10": [8.7, 9.4, 9.9], "optB88-vdW": [8.6, 9.3, 9.8], "RPBE": [7.5, 8.4, 9.1], "range": [1.2, 1.0, 0.8], "range_without_RPBE": [0.1, 0.1, 0.1]}}, "backward": {"rev-vdW-DF2_zero_point_change_to_the_top_eV": -0.08, "rev-vdW-DF2_prefactor_over_the_top_at_300_°C_per_s": "2.0e+12", "log10_rate_constant_per_s": {"rev-vdW-DF2": [8.4, 9.1, 9.6], "r²SCAN+rVV10": [8.4, 9.1, 9.6], "optB88-vdW": [8.0, 8.8, 9.3], "RPBE": [6.8, 7.8, 8.5], "range": [1.6, 1.3, 1.1], "range_without_RPBE": [0.4, 0.3, 0.3]}}}, "in_rev-vdW-DF2": {"apart": {"RhO(CH2CHCHCH2)*": "Rh to 4 Rh; C to 1 Rh (×3); O to 2 Rh", "RhO*": "Rh to 4 Rh; O to 2 Rh", "CH2CHCHCH2*": "C to 1 Rh (×4)"}, "along_the_path": {"before": {"eV_against_the_top_on_the_structures_mesh": -0.27, "parting_Rh1–C9_Å": 2.34, "bonded": "Rh to 4 Rh; C to 1 Rh (×4); O to 2 Rh"}, "top": {"eV_against_the_top_on_the_structures_mesh": 0.0, "parting_Rh1–C9_Å": 2.95, "bonded": "Rh to 4 Rh; C to 1 Rh (×3); C to 2 Rh; O to 2 Rh"}, "after": {"eV_against_the_top_on_the_structures_mesh": -0.19, "parting_Rh1–C9_Å": 3.98, "bonded": "Rh to 4 Rh; C to 1 Rh (×4); O to 2 Rh"}}, "at_the_top": {"bonds_to_the_slab_Å": {"Rh1–Rh(s)": [2.53, 2.55, 2.65, 2.66], "C2–Rh(s)": [2.15], "C5–Rh(s)": [2.16], "C7–Rh(s)": [2.12], "C9–Rh(s)": [2.29, 2.48], "O12–Rh(s)": [2.0, 2.01]}, "own_bonds_Å": {"C2–C5": 1.46, "C5–C7": 1.47, "C7–C9": 1.45, "Rh1–O12": 1.93}, "bader_charge_e": -0.74, "bader_charges_e": {"Rh1": 0.25, "C2": -0.12, "C5": -0.08, "C7": -0.07, "C9": -0.15, "O12": -0.77}, "work_function_eV": {"clean": 5.37, "with_it": 4.68}, "d_band_centre_of_the_bonded_atoms_when_clean_eV": -1.69, "largest_move_of_a_slab_atom_Å": 0.16, "wavenumbers_cm-1": "114i 93 110 119 134 150 275 294 337 364 389 429 460 476 509 645 651 739 796 867 917 943 1007 1090 1137 1167 1244 1303 1360 1393 2478 2932 2944 2970 3031 3080", "structure_Å": "Rh1 0.00 0.00 1.76; C2 -5.78 -1.19 2.07; H3 -6.49 -0.43 2.42; H4 -5.97 -2.18 2.50; C5 -4.37 -0.79 2.04; H6 -3.63 -1.48 2.49; C7 -4.05 0.64 2.08; H8 -4.82 1.30 2.52; C9 -2.70 1.15 2.03; H10 -1.95 0.34 2.31; H11 -2.50 2.10 2.53; O12 1.92 -0.02 1.52; Rh(s) -1.22 -1.39 0.01; Rh(s) -1.23 1.41 0.06; Rh(s) 1.55 -1.42 0.13; Rh(s) 1.55 1.40 0.14; Rh(s) -6.49 -1.36 0.06; Rh(s) -3.88 -1.35 0.01; Rh(s) -3.89 1.36 0.09"}}, "run_times": ["a search for a fragment's poses with the learned potential PET-MAD (92 atoms): 983 s on 16 vCPUs (AMD EPYC).", "a search for a step's saddles with the learned potential PET-MAD (92 atoms): 3,148 s on 16 vCPUs (AMD EPYC).", "rev-vdW-DF2 search for a saddle and its ends in our DFT code, with the learned potential PET-MAD choosing the steps, 2 runs (92 atoms): 564 to 1,156 s each on 16 vCPUs (AMD EPYC, Intel Xeon).", "rev-vdW-DF2 relaxation of a slab in our DFT code (80 atoms): 67 s on 16 vCPUs (Intel Xeon).", "rev-vdW-DF2 single point on a slab in our DFT code, with a search for lower electronic states, 3 runs (80 to 92 atoms): 26 to 531 s each on 16 vCPUs (AMD EPYC, Intel Xeon).", "r²SCAN+rVV10 single point on a slab in our DFT code, with a search for lower electronic states, 2 runs (80 to 92 atoms): 199 to 309 s each on 16 vCPUs (AMD EPYC, Intel Xeon).", "optB88-vdW single point on a slab in our DFT code, with a search for lower electronic states, 2 runs (80 to 92 atoms): 98 to 115 s each on 16 vCPUs (AMD EPYC, Intel Xeon).", "RPBE single point on a slab in our DFT code, with a search for lower electronic states, 2 runs (80 to 92 atoms): 41 to 81 s each on 16 vCPUs (AMD EPYC, Intel Xeon).", "searches for saddles and their ends with a learned potential, and not DFT (92 atoms): 14 s on one shared H100.", "rev-vdW-DF2 force constants of an adsorbate by finite differences in our DFT code, 2 runs (92 atoms): 779 to 1,780 s each on 16 vCPUs (AMD EPYC, Intel Xeon)."]}